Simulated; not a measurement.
{"formula": "C14H18CuIN4S2", "space_group": "C2/c", "property": "spin–orbit splittings at the band edges", "method": {"name": "r²SCAN with spin–orbit coupling", "program": "dft", "known_error": "In our tests on 11 semiconductors with no atom heavier than tellurium, r²SCAN's split-off energies were typically 5% under the measured ones (in Carrier and Wei, arXiv:cond-mat/0403409), while its gaps are usually too narrow, and its spin splittings have had only one test against measurement (Sakano et al., arXiv:1205.3005)."}, "notes": ["The bands, and so the gap, were made self-consistent with spin–orbit coupling, with no atom moved.", "The crystal has an inversion, which with time reversal keeps every level twofold, so no band's spins are split.", "Coordinates of k are in the reciprocal axes of the conventional cell.", "The remaining notes are on the crystal's structure and ground state.", "r²SCAN binds monovalent Cu in halides too weakly against divalent Cu and the metal, by 0.3 to 0.5 eV for each Cu atom in our tests against measurement. So it makes the real CuCl, CuBr and CuI unstable, and halides with less Cu too stable.", "r²SCAN+rVV10 puts Cu's and Ag's filled d levels too high, so such a compound's gap is typically 0.6 to 1.1 eV too narrow, and can close."], "values": {"r²SCAN_gap_without_the_coupling_eV": 2.25, "r²SCAN_gap_with_the_coupling_eV": 2.21, "valence_top_at": "near k = (0.33, 0, 0.33)", "conduction_bottom_at": "Γ", "valence_spin_splitting_meV": 0, "valence_spin_splitting_coefficient_α_eV_Å": 0, "conduction_spin_splitting_meV": 0, "conduction_spin_splitting_coefficient_α_eV_Å": 0}, "structure": {"cell": {"a": 14.156, "b": 7.535, "c": 17.04, "beta": 113.64}, "sites": [["N", "8f", 0.1199, 0.2639, 0.3346], ["N", "8f", 0.173, 0.0471, 0.4462], ["H", "8f", 0.0051, 0.1284, 0.9309], ["H", "8f", 0.0792, 0.444, 0.9907], ["H", "8f", 0.1089, 0.035, 0.5659], ["H", "8f", 0.1338, 0.3525, 0.6127], ["H", "8f", 0.159, 0.4157, 0.9336], ["H", "8f", 0.1759, 0.278, 0.021], ["H", "8f", 0.1828, 0.3685, 0.2108], ["H", "8f", 0.1851, 0.121, 0.7187], ["H", "8f", 0.2217, 0.5268, 0.2924], ["Cu", "4e", 0, 0.3883, 0.25], ["C", "8f", 0.0266, 0.0153, 0.5478], ["C", "8f", 0.1048, 0.1556, 0.3917], ["C", "8f", 0.1572, 0.414, -0.003], ["C", "8f", 0.2095, 0.3499, 0.6112], ["C", "8f", 0.2155, 0.2642, 0.335], ["C", "8f", 0.2362, 0.391, 0.2771], ["C", "8f", 0.2334, 0.4593, 0.556], ["S", "8f", 0.0194, 0.1746, 0.1105], ["I", "4e", 0, 0.7246, 0.25]], "relaxed_in": "r²SCAN+rVV10", "starting_structure": "a measured one from the Crystallography Open Database"}, "ground_state": {"method": "r²SCAN+rVV10", "program": "dft", "energy_above_hull_meV_per_atom": 175, "magnetic_order": "none"}, "notes_on_the_results": {"notes": ["Without the coupling, neither edge is a threefold level that lies clear of the other bands, so no split-off energy is given.", "The remaining notes are on the crystal's structure and ground state.", "Its volume ends 8% smaller and its cell's b ends 7% shorter than in the measured structure from which it began. The calculation leaves out thermal and zero-point expansion."]}, "run_times": {"this_property": ["r²SCAN single point, 2 runs (80 atoms): 10 s (15 k-points) and 20 s (50 k-points) on 16 vCPUs (AMD EPYC).", "r²SCAN single point with band energies, 2 runs (80 atoms, 15 k-points): 15 s (bands at 14 k-points) and 33 s (bands at 51 k-points) on 16 vCPUs (AMD EPYC).", "r²SCAN+SOC single point with band energies (80 atoms, 15 k-points, with a search for the band edges over many further k-points): 37 s on 16 vCPUs (AMD EPYC).", "Together these used 31 vCPU-minutes."]}}